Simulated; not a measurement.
{"film": "amorphous In–Ga–Zn oxide (In:Ga:Zn = 4:1:1)", "defect": "one added H", "method": "Plane-wave PAW DFT in VASP 6.6.1, with the potentials In_d, Ga_d_GW, Zn, O and H, at 450 eV, in a periodic amorphous cell of about 72 metal atoms, made self-consistent at the one k-point (¼, ¼, ¼). Each run begins with a rough one in PBEsol, which in a charged cell gives a BRMIX warning, as it starts from neutral atoms. Every run is a single point at a structure that r²SCAN relaxed in our DFT code, in a cell that a learned potential had quenched. A defect's structure is a minimum from a search about one site. It needn't be the lowest there, nor its charge the stable one. The cell has one defect for about 100 O, and a uniform background cancels any charge. Its O are matched to the perfect film's by the least movement, which also names any vacant site, and a distance from the defect is from the nearest of that site and its H. r²SCAN and LAK are meta-GGAs, and HSE06 is a screened hybrid. A shift is a core electron's binding energy, as XPS sees it, less its element's mean in the perfect cell. An initial-state shift has no hole, and is that of the depth of r²SCAN's 1s level, for the metals too. A shift with the hole comes from the cost in total energy of taking an electron from one atom's O 1s, In 3d, Ga 2p or Zn 2p shell and out of the cell, while the valence electrons relax, without spin, and the atoms and the other core electrons are held. That cost less the 1s level's depth is set against its mean over eight O, or two atoms of that metal, drawn at random from the perfect cell, and the difference is added to the initial-state shift. A defect's cell is aligned with the perfect one on the levels of the half of the atoms that lie furthest from the defect. The atoms described are any hydroxyl's O, the nearest metal to any H on metal and, where electrons are trapped, the nearby metal or pair of metals whose spheres gain most s electrons in r²SCAN. Beside an H, those must also match the metals that hold the electrons in our DFT code. If that leaves no O or no metal, the most changed one is added, which is that within 4 Å whose 1s level the defect moves most, up or down. In, Ga and Zn count as bonded to O within 2.65, 2.35 and 2.5 Å, and to H within 2.45, 2.2 and 2.25, and H to O within 1.3.", "film's_making": "The film is modelled by 7 cubic, periodic and stoichiometric cells of 174 atoms, with no surface and no hydrogen of their own. A learned potential cooled each from a melt, at 10 K/ps from 1,900 to 700 K, at no pressure. 1 more of this film's cells was dropped for beginning to crystallise. r²SCAN relaxed the cells to zero pressure, though a cube keeps a shear stress of about 1 GPa, and aged them: it put a vacancy (neutral, and +2) or a proton at each O, or a hydride beside each metal atom, relaxed, undid that and relaxed again, and kept any form that was over 0.04 eV lower with no O–O or metal–metal bond. A wider search can still find lower ones. A sputtered or ALD film isn't made so, and its structure may differ.", "known_errors": "An initial-state shift can have the wrong sign beside a defect: in our first 450 or so defects, r²SCAN's hole added 0.4 to 1.0 eV at a hydroxyl, and took 0.3 to 1.0 eV from a metal with trapped electrons, 0.2 ± 0.1 from a hydride's metal and 0.1 ± 0.2 from an O beside a vacancy. Beside a charged defect that was alone, with no free carriers, the shifts would be roughly 0.2 eV higher for each positive charge and lower for each negative one, which can be 100% of them, and that isn't added. The few drawn atoms leave the zero of the shifts with a hole unsure by about 0.04 eV, or 8% of a shift of 0.5 eV. In five defects' cells, a cutoff of 600 eV or four k-points moved r²SCAN's shifts by at most 0.01 eV, or 2% of their mean size. Between gases, such shifts were within about 5% of those of PySCF with all electrons, though each metal had only two or three gases. No larger cell was tried, and no second code has repeated a film.", "lab_check": "Against hydroxyls' measured O 1s shifts in eight crystalline hydroxides and oxyhydroxides, r²SCAN's were 14% (0.16 eV) off on average, mostly too small, which passes our bar of 25%. LAK's and HSE06's were 12% off. In amorphous InGaZnO₄, ZnGa₂O₄ and ZnAl₂O₄, seven separations of O 1s from a metal's line, less the same in that metal's own oxide, were 92% (0.23 eV) off in r²SCAN, which misses that bar, though the sources themselves scatter by 0.1 to 0.3 eV. The shifts of metal–metal bonds in GaSe and InSe had the right sign and were 33% too small, but are too few for a test. No shift at a vacancy or a hydride was checked.", "series": "XPS shifts: added H atoms in amorphous In–Ga–Zn oxide (In:Ga:Zn = 4:1:1)", "cell": {"name": "cell 5, site 157", "atoms_with_no_defect": "In48 Ga12 Zn12 O102", "side_Å": 13.17, "film's_density_g/cm³": 6.37}, "charge": "−1", "hydrogen_is": "H on metal", "atoms_within_4_Å_of_the_defect_or_described_below,_by_their_numbers_in_this_cell,_xyz_in_Å": "H 174: 0.00 0.00 0.00; In 5: 1.27 -1.24 0.51; In 19: -1.15 1.22 1.25; O 117: 0.61 1.29 2.28; O 104: 0.04 -2.72 -0.44; O 110: -2.77 0.57 0.14; Zn 66: -1.36 -2.08 -1.64; O 93: 2.92 0.12 0.63; O 86: -1.21 2.74 -0.44; O 157: -1.86 -0.70 2.38; In 27: -2.16 1.37 -1.76; O 106: 1.75 2.45 -0.86; O 160: -0.32 1.23 -3.01; O 166: 1.01 -1.78 2.56; In 13: 2.22 2.18 1.27; O 171: 2.34 -0.54 -2.38; O 115: -2.39 -0.60 -2.54; In 10: 1.85 1.47 -2.70; Ga 49: 0.41 3.67 -0.52; O 77: -2.75 -2.53 -0.06; Ga 48: -3.56 -1.04 0.55; Ga 57: -0.76 -2.00 3.11; O 159: 2.76 -2.62 -0.13; O 138: -0.01 -2.11 -3.25", "about_this_form": ["This form came from a search for H on metal, which usually isn't the lowest at this charge: in r²SCAN a hydroxyl beside a metal–metal bond is often lower."], "atoms": [{"line": "O 1s of atom 117", "is": "the most changed O within 4 Å", "neighbours_(and_how_many_O_each_metal_has)": "In at 2.05 Å (5 O), In at 2.10 Å (6 O), In at 2.11 Å (5 O)", "from_the_defect_Å": 2.69, "in_the_perfect_film": "In at 2.07 Å (5 O), In at 2.18 Å (6 O), In at 2.26 Å (5 O), In at 2.36 Å (6 O)", "moved_from_there_Å": 0.84, "initial-state_shift_in_r²SCAN_eV": -0.21, "of_which_the_change_from_the_perfect_film_eV": -0.69, "shift_with_the_hole_eV": {"r²SCAN": -0.24, "LAK": -0.24, "HSE06": -0.26}}, {"line": "In 3d of atom 5", "is": "the nearest metal to an H on metal", "neighbours": "O at 2.13, 2.14, 2.14 and 2.15 Å; H at 1.85 Å; nearest metal In at 3.28 Å", "from_the_defect_Å": 1.85, "in_the_perfect_film": "O at 2.10, 2.11, 2.11, 2.14 and 2.26 Å; nearest metal In at 3.36 Å", "moved_from_there_Å": 0.24, "initial-state_shift_in_r²SCAN_eV": 0.1, "of_which_the_change_from_the_perfect_film_eV": -0.24, "shift_with_the_hole_eV": {"r²SCAN": -0.05, "LAK": -0.06, "HSE06": -0.05}}], "other_atoms_within_4_Å": {"columns": "the atom (and its neighbours), its distance from the defect in Å, its initial-state shift in r²SCAN, and the change in that from the perfect film, in eV", "rows": ["In 19 (5 O and 1 H, was 5 O) 2.09 0.40 -0.26", "O 104 (In2Zn2) 2.76 -0.14 -0.41", "O 110 (In2Ga) 2.83 -0.02 -0.11", "Zn 66 (5 O) 2.97 -0.12 -0.06", "O 93 (In4) 2.99 -0.04 -0.09", "O 86 (In2GaZn) 3.03 0.01 -0.33", "O 157 (In2Ga, was InGa2) 3.10 0.10 0.17", "In 27 (6 O) 3.11 0.06 0.07", "O 106 (In2Ga) 3.14 -0.54 -0.16", "O 160 (In4) 3.27 -0.26 0.00", "O 166 (In2Ga, was In3Ga) 3.28 0.36 -0.15", "In 13 (6 O) 3.36 -0.34 -0.12", "O 171 (In3) 3.38 -0.26 0.09", "O 115 (In3Zn) 3.54 0.28 0.08", "In 10 (6 O) 3.59 -0.25 -0.01", "Ga 49 (4 O) 3.73 -0.43 -0.37", "O 77 (Ga2Zn, was Ga2Zn2) 3.73 -0.09 0.04", "Ga 48 (4 O, was 5 O) 3.75 -0.04 0.03", "Ga 57 (4 O) 3.77 0.20 -0.01", "O 159 (In3) 3.81 -0.20 -0.02", "O 138 (In3Zn) 3.87 -0.20 0.02"]}, "initial-state_shifts_in_r²SCAN_of_the_cell's_102_O": {"mean_change_from_the_perfect_film_of_the_14_within_4_Å_eV": -0.11, "greatest_eV": {"here": 0.65, "at_the_same_sites_in_the_perfect_film": 0.86}, "number_over_+0.8_eV": {"here": 0, "at_the_same_sites_in_the_perfect_film": 1}}, "rough_addition_to_the_shifts_beside_the_defect_if_it_were_alone,_with_no_background_or_free_carriers,_as_a_point_charge_in_the_film's_calculated_static_permittivity_eV": -0.18, "mean_seconds_for_one_hole_on_16_vCPUs,_with_the_last_two_starting_from_r²SCAN's_orbitals": {"the start in PBEsol": 282, "r²SCAN": 422, "LAK": 571, "HSE06": 3019}, "run_times": ["r²SCAN ground state, with core levels and field gradients, in VASP, 2 runs (174 to 175 atoms): 583 to 624 s each on 16 vCPUs (AMD EPYC).", "single points with a core hole in r²SCAN, then LAK, then HSE06, in VASP, 2 runs (175 atoms): 3,474 to 5,114 s each on 16 vCPUs (AMD EPYC, Intel Xeon).", "LAK ground state, with core levels and field gradients, in VASP (175 atoms): 1,013 s on 16 vCPUs (Intel Xeon).", "HSE06 ground state, with core levels and field gradients, in VASP (175 atoms): 4,019 s on 16 vCPUs (AMD EPYC)."]}